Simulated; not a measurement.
{"formula": "TaI4", "space_group": "P-1", "property": "Bader charges", "method": {"name": "r²SCAN+rVV10, with Bader's analysis of the density", "program": "our DFT code", "known_error": "In our tests on over 100 crystals, our DFT code's and VASP's mean charges of an element differed by 0.01 e in the median, and by about 0.3 e at most, in perchlorates, where our DFT code's match a calculation with all the electrons."}, "notes": ["Sites are numbered by element in the order of the structure's list, and are given only where an element's atoms differ by 0.05 e or more.", "A Bader charge is not an oxidation state: in a salt it's usually smaller, and in an alloy it also counts how the atoms share the space.", "Our own script averages the atoms' charges, and gives any maximum of the density on a bond between two like atoms of a non-metal or metalloid to those atoms.", "The values leave out spin–orbit coupling."], "caution": "The crystal's structure or ground state is in some doubt; see the notes after the results.", "values": {"mean_charges_e": {"Ta": 1.61, "I": -0.4}, "charges_of_unlike_sites_e": {"Ta1": 1.57, "Ta2": 1.65, "I1": -0.42, "I2": -0.42, "I3": -0.36, "I4": -0.4, "I5": -0.44, "I6": -0.39, "I7": -0.44, "I8": -0.36}, "mean_basin_volumes_Å3": {"Ta": 15.0, "I": 44.1}}, "structure": {"cell": {"a": 7.082, "b": 10.659, "c": 10.721, "alpha": 79.6, "beta": 90.14, "gamma": 75.43}, "sites": [["Ta", "2i", 0.1133, 0.411, 0.3351], ["Ta", "2i", 0.1869, 0.1731, 0.2211], ["I", "2i", 0.0296, 0.1798, 0.4708], ["I", "2i", 0.081, 0.9555, 0.8352], ["I", "2i", 0.1233, 0.5953, 0.8644], ["I", "2i", 0.2028, 0.6306, 0.2167], ["I", "2i", 0.2465, 0.446, 0.5783], ["I", "2i", 0.3428, 0.2073, -0.0046], ["I", "2i", 0.4271, 0.9286, 0.313], ["I", "2i", 0.4871, 0.2619, 0.3289]], "relaxed_in": "r²SCAN+rVV10", "starting_structure": "a calculated one from the Materials Project"}, "ground_state": {"method": "r²SCAN+rVV10", "program": "our DFT code", "energy_above_hull_meV_per_atom": 10, "magnetic_order": "none"}, "notes_on_the_results": {"notes": ["The remaining notes are on the crystal's structure and ground state.", "In our tests on crystals of molecules, so narrow a gap in r²SCAN+rVV10 was typically 25 to 40% narrower than HSE06's."]}, "run_times": {"this_property": ["Our DFT code, r²SCAN+rVV10 single point with Bader charges (20 atoms, 60 k-points): 46 s on 16 vCPUs (Intel Xeon)."]}}